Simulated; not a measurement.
{"formula": "NaCoHfS3", "space_group": "P2_1/m", "property": "band gap", "method": {"name": "HSE06, without phonons or spin–orbit coupling, but for the values that name the coupling", "program": "dft", "known_error": "In our tests on 44 magnetic insulators of 3d metals, HSE06 missed the measured gap, mostly an edge of absorption, by 0.7 eV on average, and was usually too wide."}, "notes": ["The least direct gap is taken within one spin.", "HSE06's band edges were sought on its k-mesh, at points where the ground state's bands lie at or near their edges, and where its own levels pointed to a narrower gap. So a place that symmetry doesn't fix is usually taken from those bands, and is only rough.", "HSE06 can open a false gap in a magnetic chalcogenide, pnictide or intermetallic compound of V, Cr, Fe, Co or Ni that is really a metal, or make a real gap far too wide: in one of our tests three times the measured one.", "That is with the moments along c, and is only an estimate, since a magnet's band edges may be other states in the two methods.", "Coordinates of k are in the reciprocal axes of the conventional cell.", "The remaining notes are on the crystal's structure and ground state.", "r²SCAN's large moments can open a gap in a chalcogenide or pnictide of Fe, Co or Ni that is really a metal, as FeSe is, though a real gap may also be over twice as wide.", "r²SCAN can choose the wrong magnetic order, or give one to a crystal that really has none.", "r²SCAN puts the magnetic metals Cr, Fe and Co too low in energy beside many of their compounds, so this crystal's energy above the hull may be too high."], "caution": "The crystal's structure or ground state is in some doubt; see the notes after the results.", "values": {"band_gap_eV": 1.01, "gap_type": "between opposite spins", "valence_top_at": "near k = (0.17, 0.17, 0.17)", "conduction_bottom_at": "zone-boundary point k = (0, 0, 0.5)", "least_direct_gap_eV": 1.13, "least_direct_gap_at": "zone-boundary point k = (0, 0, 0.5)", "band_gap_with_spin_orbit_eV": 1.01}, "structure": {"cell": {"a": 7.795, "b": 3.612, "c": 8.766, "beta": 107.93}, "sites": [["Na", "2e", 0.2135, 0.25, 0.2454], ["Co", "2e", 0.0793, 0.25, 0.5902], ["Hf", "2e", 0.6879, 0.25, 0.1712], ["S", "2e", 0.0982, 0.25, 0.8578], ["S", "2e", 0.5562, 0.25, 0.8541], ["S", "2e", 0.769, 0.25, 0.4733]], "relaxed_in": "r²SCAN", "starting_structure": "a calculated one from the Alexandria database"}, "ground_state": {"method": "r²SCAN", "program": "dft", "energy_above_hull_meV_per_atom": 30, "band_gap_eV": 0.19, "band_gap_with_spin_orbit_eV": 0.19, "magnetic_order": "ferromagnetic", "kind_of_order_is_decided_in_this_method": false}, "notes_on_the_results": {"notes": ["The valence top is in the minority spin, and the conduction bottom in the other.", "Spin–orbit coupling doesn't change the gap in r²SCAN on this structure, and so is taken not to change HSE06's.", "The remaining notes are on the crystal's structure and ground state.", "The magnetic order is undecided, since the lowest states are too close to rank with confidence."]}, "run_times": {"this_property": ["HSE06 single point with band energies (12 atoms, 36 k-points, bands at 8 k-points, spin-polarised): 45 s on 16 vCPUs (AMD EPYC)."]}}